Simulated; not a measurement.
{"formula": "BaSn3O4", "space_group": "P-62c", "property": "relaxed structure and formation energy", "method": {"name": "r²SCAN", "program": "dft", "known_error": "On oxides and halides in our tests, it missed measured formation enthalpies by 0.07 eV per atom and volumes by 1% on average. Its competing phases and elements may have used one too. Put on one zero, their energies agreed within 0.13 meV per atom in nine of ten, but about one magnetic run in fifty ended in another state."}, "notes": ["A learned potential took the relaxation's first steps, and DFT finished it. No distortion of lower symmetry was looked for, except any that an order of spins or orbitals brings, so the crystal may be unstable against one.", "The values with spin–orbit coupling rest on a further run, with no atom moved. All the others leave it out.", "The hull is built from a list of measured and predicted phases of these elements, in the same method. Most of those were relaxed by a learned potential and then loosely by DFT, which in a few left the potential's cell as it was.", "A label such as O1 counts that element's sites, in the structure's order.", "The formation energy is relative to bcc Ba, grey Sn and O₂ molecules.", "Our list of phases has no other structure of this formula, so none was compared.", "The gap in r²SCAN is typically 20 to 30% too narrow, by our tests."], "structure": {"cell": {"a": 7.706, "c": 6.069}, "sites": [["Ba", "2c", "1/3", "2/3", 0.25], ["Sn", "6h", 0.3464, 0.162, 0.25], ["O", "2d", "2/3", "1/3", 0.25], ["O", "6g", 0.3832, 0, 0]], "relaxed_in": "r²SCAN", "before_relaxation": {"source": "a calculated one, made by putting other elements into a structure from the Materials Project or the Crystallography Open Database and relaxing it with the learned potential PET-OMat", "space_group": "P-62c", "cell": {"a": 7.776, "c": 6.161}, "sites": [["Ba", "2c", "1/3", "2/3", 0.25], ["Sn", "6h", 0.3449, 0.1634, 0.25], ["O", "2d", "2/3", "1/3", 0.25], ["O", "6g", 0.3807, 0, 0]]}}, "values": {"formation_energy_eV_per_atom": -1.856, "energy_above_hull_meV_per_atom": 33, "cohesive_energy_eV_per_atom": 4.75, "band_gap_eV": 2.18, "gap_is_direct": true, "least_direct_gap_eV": 2.18, "density_g_per_cm3": 5.93, "volume_Å3_per_atom": 19.51, "magnetic_order": "none", "formation_energy_with_spin_orbit_eV_per_atom": -1.849, "band_gap_with_spin_orbit_eV": 2.17, "least_direct_gap_with_spin_orbit_eV": 2.17, "dimensions_of_bonding": 3, "is_polar": false, "nearest_neighbours_Å": {"Sn–O": 2.07, "Ba–O": 2.84}, "neighbours": {"Ba": "8 O (6 at 2.84 and 2 at 3.03 Å)", "Sn": "3 O (2 at 2.07 and 1 at 2.14 Å) [SnO₃ trigonal pyramid]", "O1": "3 Sn at 2.14 Å and 2 Ba at 3.03 Å", "O2": "2 Sn at 2.07 Å (128° apart) and 2 Ba at 2.84 Å"}, "shortest_distances_of_other_pairs_Å": {"Sn–Sn": 3.71, "Ba–Sn": 3.71}, "lowest_mixture_of_other_formulas": [{"formula": "BaSnO3", "space_group": "Pm-3m", "share_of_atoms": 0.625, "formation_energy_eV_per_atom": -2.463, "structure_is_from": "the Materials Project"}, {"formula": "SnO2", "space_group": "P4_2/mnm", "share_of_atoms": 0.188, "formation_energy_eV_per_atom": -1.869, "structure_is_from": "the Materials Project"}, {"formula": "Sn", "share_of_atoms": 0.188}], "energy_above_that_mixture_meV_per_atom": 33}, "notes_on_the_results": {"notes": ["Through its 8 O, Ba shares edges with 9 Sn, and corners with 8 Ba. Through its 3 O, Sn shares edges with 3 Ba, and corners with 4 Sn (Sn–O–Sn 120 to 128°).", "No moments survive from a start with parallel spins.", "The band gap is direct, at Γ."]}, "run_times": {"relaxation_and_ground_state": ["r²SCAN single point, 3 runs (16 atoms): from 8 s (36 k-points) to 34 s (36 k-points, spin-polarised) on 4 vCPUs, summing to 57 s.", "r²SCAN relaxation (16 atoms, 36 k-points, 5 steps): 50 s on 4 vCPUs (Intel Xeon).", "r²SCAN single point with band energies, 2 runs (16 atoms, 36 k-points): 7 s (bands at 3 k-points) and 21 s (bands at 46 k-points) on 4 vCPUs.", "r²SCAN+SOC single point with band energies (16 atoms, 36 k-points, bands at 8 k-points): 14 s on 16 vCPUs (AMD EPYC).", "Together these used 13 vCPU-minutes."]}}